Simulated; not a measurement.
{"subject": "Diffusion of one P adatom on Hf(0001)", "series": ["Adatoms on Hf(0001), in which the adatom changes", "P adatoms on metals' close-packed faces, in which the substrate's metal changes"], "substrate": "The cell has Hf₆₄ and one adatom, in 12.64 × 12.64 Å at 60°, and is 22.8 Å high. It was cut from the hcp crystal (a = 3.160 Å in PBEsol, and r²SCAN+rVV10's c/a of 1.577), with close-packed rows along x, and its lowest 32 atoms are held. The clean slab was relaxed in each semilocal method, also from one random shake, which found nothing lower by over 0.02 eV. No other reconstruction was tried, whatever the real face does.", "method": {"PBEsol": "Plane-wave PAW in the DFT code, with a cutoff of 420 eV (the middle of a smooth one), 3 × 3 k-points centred on Γ, Gaussian smearing of 0.15 eV extrapolated to zero, and a dipole correction. Sites and saddles were run without spin, unless a test of each found a lower magnetic state. Each site and saddle is converged to 0.03 eV/Å on DFT's own forces, and each saddle's DFT curvature along its path is negative or nearly zero, unless a doubt says otherwise. Forces had an SCF tolerance of 1e-6 eV an atom, which is looser than the default. Each energy had the default, and the program's search for lower electronic states. In a magnetic slab that search keeps the order of the slab's moments.", "r²SCAN+rVV10": "Converged in the same way at its own lattice constant (+0.8%), with a cutoff of 450 eV. Its points began at PBEsol's, and it had no search of its own for other sites or paths.", "RPBE": "Converged in the same way at its own lattice constant (+2.3%), with a cutoff of 420 eV. Its points began at PBEsol's, and it had no search of its own for other sites or paths.", "search": "The learned potential PET-MAD-S v1.6.0 and then PET-OMAD-S v1.0.0, corrected to this case's 15 PBEsol points, proposed the structures. From 6 unlike places it found 2 sites and traced 2 paths between sites. Exchange with the surface's atoms isn't covered. Every energy here is DFT's, but which sites a saddle joins, and the stability of each point in other directions, rest on that corrected potential.", "left_out": "The energies have no zero-point or thermal part, and no spin–orbit coupling. The cell is neutral, and the surface has no defects but those named."}, "known_errors": ["Against 87 measured barriers on flat faces, mostly of metals, r²SCAN+rVV10's median error is 26% (0.08 eV), more often too high than too low, which misses our mark of 20%. Between cases that share an adatom or a substrate and differ by over 0.1 eV, it has the right order in 169 of 186 pairs, with a mean error of 47% of the mean difference. The measurements have errors too, and those of different laboratories sometimes differ severalfold. On the 67 that all three have, the median errors are 25% in r²SCAN+rVV10, 26% in PBEsol and 19% in RPBE.", "Against 26 measured adsorption energies of metal atoms, nearly all on metals, r²SCAN+rVV10's median error is 26% (0.53 eV; always guessing the measured median gives 15%), and it binds too strongly in 21. That misses our mark of 10%.", "A harder search from other starts, begun on another potential, was made for 24 random cases of this sort. It changed none of 31 barriers by over 0.03 eV, and 2 more had a value in only one of the searches. Rearranged structures are only met by chance, and it met one over 0.1 eV below the usual search's lowest in 1 of those cases. In one its lowest site was 1.6 eV (20%) higher.", "In 15 random cases on flat metals, two more layers with a finer k-mesh and more vacuum changed barriers by a mean of 0.01 eV (2% of their mean size) and at most 0.03 eV, and adsorption energies by a mean of 0.04 eV (1% or less of their mean size) and at most 0.14 eV. In 1 case the larger cell gave no barrier. In one more the two cells' lowest sites were unlike structures, 2.8 eV apart.", "In 11 random cases on flat metals, a wider cell changed barriers by a mean of 0.01 eV (3% of their mean size) and at most 0.07 eV, and adsorption energies by a mean of 0.04 eV (1% of their mean size) and at most 0.11 eV. In one more the two cells' lowest sites were unlike structures, 1.1 eV apart."], "meanings": "An adsorption energy is from the clean slab and the free atom, and is negative where the atom binds. A barrier for hopping is the highest saddle on the lowest route that was found from the adatom's lowest site to a copy of it, less that site's energy. A structure counts as rearranged, and not as a site, if an atom of the slab has left its place, or if the adatom lies over 2 Å below where it would touch the slab from above (by covalent radii).", "doubts": ["Some of these results are doubtful; see the notes after them."], "energies_eV": {"barrier for hopping, in the easiest direction": {"PBEsol": 0.108, "r²SCAN+rVV10": 0.198, "RPBE": 0.182}, "adsorption energy": {"PBEsol": -5.863, "r²SCAN+rVV10": -5.724, "RPBE": -5.179}}, "agreement_between_methods": ["The barrier for hopping spans 0.090 eV among these 3 methods, or 55% of their mean size.", "The adsorption energy spans 0.684 eV among these 3 methods, or 12% of their mean size.", "They agree on the sign of each energy that more than one of them gives."], "rates_per_second": {"about": "At 25, 100, 250 and 400 °C, for crossing one copy of that saddle from the site that its barrier counts from, by transition-state theory with no tunnelling or recrossing. Every method takes PBEsol's prefactors, which treat the adatom alone, on a held slab, as a quantum harmonic oscillator. The prefactors haven't been checked against measurements, and an error of 0.1 eV in a barrier changes a rate 49-fold at 25 °C and 5.6-fold at 400 °C.", "hopping, in the easiest direction": {"prefactor": "4.7e12, 4.6e12, 4.6e12, 4.6e12 (from vibrations of 5.8, 5.8 and 8.9 THz at the site, and 7.7 and 8.4 THz across the saddle)", "note": "The barrier is under 3 kT from 250 °C in PBEsol. The motion is then no longer by separate hops, and the rate is only a scale.", "PBEsol": "7.0e10, 1.6e11, 4.2e11, 7.2e11", "r²SCAN+rVV10": "2.1e9, 9.8e9, 5.7e10, 1.5e11", "RPBE": "3.9e9, 1.6e10, 8.1e10, 2.0e11", "fastest_over_slowest": "33, 16, 7.4, 4.7"}}, "routes_in_PBEsol": {"barrier for hopping, in the easiest direction": "Routes of this height span the whole plane. On the corrected potential one of them has 2 moves, of 1.8 and 1.8 Å, and advances by (-1.6, 2.7) Å."}, "sites_and_saddles_in_PBEsol": {"lowest site": {"place": "an fcc hollow (above no atom of the second layer)", "nearest_neighbours_A": "3 Hf at 2.52", "height_over_the_clean_slab's_outermost_atom_A": 1.71, "most_displaced_atom_of_the_slab": "Hf, by 0.09 Å", "adatom's_Hirshfeld_moment_muB": 0.0, "change_in_the_work_function_eV": 0.1, "atoms_around_the_adatom_A": "P 0.00 0.00 0.00; Hf -1.64 0.95 -1.66; Hf 0.01 -1.90 -1.66; Hf 1.65 0.94 -1.66; Hf -3.16 -1.83 -1.68; Hf 0.01 3.65 -1.68; Hf 3.17 -1.83 -1.68"}, "saddle of the hop": {"energy_over_the_lowest_site_eV": 0.108, "place": "0.4 Å from a bridge", "nearest_neighbours_A": "2 Hf at 2.48, 1 Hf at 2.70", "height_over_the_clean_slab's_outermost_atom_A": 1.67, "most_displaced_atom_of_the_slab": "Hf, by 0.19 Å", "adatom's_Hirshfeld_moment_muB": 0.0, "change_in_the_work_function_eV": 0.09, "adatom's_rough_share_of_the_motion_along_the_path": 0.68, "atoms_around_the_adatom_A": "P 0.00 0.00 0.00; Hf 1.22 -1.34 -1.69; Hf -0.55 1.72 -1.69; Hf -1.94 -1.12 -1.51; Hf 2.63 1.52 -1.60; Hf -0.44 -0.25 -4.01"}, "other site 1": {"energy_over_the_lowest_site_eV": 0.043, "place": "an hcp hollow (above an atom of the second layer)", "nearest_neighbours_A": "3 Hf at 2.54", "height_over_the_clean_slab's_outermost_atom_A": 1.8, "most_displaced_atom_of_the_slab": "Hf, by 0.08 Å", "adatom's_Hirshfeld_moment_muB": 0.0, "change_in_the_work_function_eV": 0.1, "atoms_around_the_adatom_A": "P 0.00 0.00 0.00; Hf -1.61 -0.93 -1.73; Hf 0.00 1.86 -1.73; Hf 1.61 -0.93 -1.73; Hf -3.19 1.84 -1.79; Hf 3.19 1.84 -1.79; Hf 0.00 -3.68 -1.79; Hf 0.00 0.00 -4.14"}}, "clean_surface": {"work_function_eV": {"PBEsol": 4.44, "r²SCAN+rVV10": 4.34, "RPBE": 4.19}, "top_layer's_d_band_centre_from_the_Fermi_level_eV": {"PBEsol": {"Hf": 1.63}}, "largest_Hirshfeld_moment_of_an_atom_muB": {"PBEsol": 0.0, "r²SCAN+rVV10": 0.88, "RPBE": 0.59}}, "free_atom": {"moment_muB": {"PBEsol": 3.0, "r²SCAN+rVV10": 3.0, "RPBE": 3.0}}, "notes_on_the_results": {"doubts": ["For the lowest site, the program warned in r²SCAN+rVV10 that it couldn't confirm the electronic state as the lowest.", "For the lowest site, the program warned in RPBE that it couldn't confirm the electronic state as the lowest.", "The clean slab is magnetic in r²SCAN+rVV10 (up to 0.88 μB on an atom) and RPBE (up to 0.59 μB on an atom), but not in PBEsol. That magnetism may be an error of the functional, which its values then carry."]}, "run_times": ["r²SCAN+rVV10 relaxation of a bulk metal in the DFT code (2 atoms): 16 s on 8 vCPUs (AMD EPYC).", "r²SCAN+rVV10 relaxation of a clean slab (64 atoms): 4,021 s on 16 vCPUs (AMD EPYC).", "PBEsol relaxation of a bulk metal in the DFT code (2 atoms): 10 s on 8 vCPUs (AMD EPYC).", "PBEsol relaxation of a clean slab, 2 runs (64 atoms): 178 to 655 s each on 16 vCPUs (AMD EPYC).", "search for sites and paths on the learned potential PET-MAD-S v1.6.0 (65 atoms): 62 s on 8 vCPUs (Intel Xeon).", "PBEsol single points that steer the search in the DFT code, 2 runs (65 atoms): 10 to 16 s each on one H100.", "search for sites and paths on the learned potential PET-OMAD-S v1.0.0, corrected to the DFT points so far, 4 runs (65 atoms): 70 to 251 s each on 8 vCPUs (AMD EPYC, Intel Xeon).", "PBEsol points that settle a minimum, and its search for lower states, in the DFT code, 2 runs (65 atoms): 41 to 62 s each on one H100.", "PBEsol points that settle a saddle, and its search for lower states, in the DFT code (65 atoms): 45 s on one H100.", "PBEsol single point of a clean slab, with the search for lower states, in the DFT code (64 atoms): 679 s on 16 vCPUs (AMD EPYC).", "PBEsol states of a free atom in the DFT code (1 atoms): 12 s on 8 vCPUs (AMD EPYC).", "PBEsol single points for the adatom's vibrations in the DFT code, 2 runs (65 atoms): 26 to 35 s each on one H100.", "r²SCAN+rVV10 single point of a clean slab, with the search for lower states, in the DFT code (64 atoms): 1,339 s on 16 vCPUs (AMD EPYC).", "r²SCAN+rVV10 states of a free atom in the DFT code (1 atoms): 36 s on 8 vCPUs (AMD EPYC).", "r²SCAN+rVV10 points that settle a minimum, and its search for lower states, in the DFT code, 2 runs (65 atoms): 90 to 235 s each on one H100.", "r²SCAN+rVV10 points that settle a saddle, and its search for lower states, in the DFT code (65 atoms): 295 s on one H100.", "RPBE relaxation of a bulk metal in the DFT code (2 atoms): 22 s on 8 vCPUs (AMD EPYC).", "RPBE relaxation of a clean slab, 2 runs (64 atoms): 407 to 859 s each on 16 vCPUs (AMD EPYC).", "RPBE single point of a clean slab, with the search for lower states, in the DFT code (64 atoms): 857 s on 16 vCPUs (AMD EPYC).", "RPBE states of a free atom in the DFT code (1 atoms): 13 s on 8 vCPUs (AMD EPYC).", "RPBE points that settle a minimum, and its search for lower states, in the DFT code, 2 runs (65 atoms): 69 to 105 s each on one H100.", "RPBE points that settle a saddle, and its search for lower states, in the DFT code (65 atoms): 71 s on one H100."]}